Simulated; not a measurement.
{"formula": "ScIrF6", "space_group": "R-3", "property": "Seebeck coefficient against doping and temperature", "of": {"carriers": "electrons"}, "method": {"name": "Boltzmann equation at a constant relaxation time, on HSE06's bands with spin–orbit coupling, as our own script fitted them to its levels and r²SCAN's", "program": "The DFT code and BoltzTraP2 26.3.1", "known_error": "In our only tests with gaps over 1 eV in r²SCAN, on three oxides and TiCoSb, whose gaps reach 2.2 eV, it fell short of all 14 measured coefficients, typically by a third."}, "notes": ["BoltzTraP2 interpolated the bands from 312 k-points that symmetry leaves distinct, and misses further points near the edges by about 1 meV.", "Each mass is that of one parabolic band with as many electrons and the same conductivity or Seebeck coefficient.", "The values without an axis are for grains of all orientations side by side.", "While one sign of carrier conducts, the coefficient depends on how the relaxation time changes with energy, and not on its length. The second set of values has scattering in proportion to the density of states, which in doped crystals missed measurements by more, nearly always falling short, and sometimes had the wrong sign.", "Doping only moves the Fermi level in the static crystal's bands, which is crude at 10²¹ per cm³. Phonon drag and polarons are left out, and whether the crystal can be so doped or so heated isn't calculated.", "The remaining notes are on the crystal's structure and ground state.", "In our tests on compounds of Rh, Ir, Pd, Pt or Au with oxygen or a halogen, the gap in r²SCAN was typically 30 to 50% narrower than HSE06's, which may itself be too wide.", "With spin–orbit coupling a gap in r²SCAN is usually too narrow, so it needn't be nearer the real one than the gap without."], "caution": "Some of these results are doubtful; see the notes after them.", "structure": {"cell": {"a": 5.144, "c": 14.101}, "sites": [["Sc", "3a", 0, 0, 0], ["Ir", "3b", 0, 0, 0.5], ["F", "18f", 0.0029, 0.3694, 0.2502]], "relaxed_in": "r²SCAN", "starting_structure": "a calculated one from the Alexandria database"}, "values": {"net_doping_per_cm3": [1e+18, 1e+19, 1e+20, 1e+21], "seebeck_coefficient_microvolt_per_K": {"300 K": [-733, -535, -336, -140], "600 K": [-791, -592, -394, -196], "900 K": [-823, -624, -426, -227]}, "seebeck_coefficient_with_scattering_by_density_of_states_microvolt_per_K": {"300 K": [-723, -525, -327, -135], "600 K": [-781, -583, -384, -186], "900 K": [-810, -612, -413, -214]}, "seebeck_coefficient_by_axis_microvolt_per_K": {"a": {"300 K": [-733, -535, -337, -141], "600 K": [-791, -592, -394, -196], "900 K": [-823, -624, -426, -227]}, "c": {"300 K": [-733, -535, -336, -140], "600 K": [-791, -592, -394, -196], "900 K": [-823, -624, -426, -228]}}, "conductivity_over_relaxation_time_1e18_per_ohm_m_s": {"300 K": [0.019, 0.19, 1.9, 19], "600 K": [0.018, 0.18, 1.8, 17], "900 K": [0.016, 0.16, 1.6, 16]}, "conductivity_over_relaxation_time_by_axis_1e18_per_ohm_m_s": {"a": {"300 K": [0.018, 0.18, 1.8, 18], "600 K": [0.017, 0.17, 1.7, 16], "900 K": [0.015, 0.15, 1.5, 15]}, "c": {"300 K": [0.022, 0.22, 2.2, 21], "600 K": [0.02, 0.2, 2.0, 19], "900 K": [0.018, 0.18, 1.8, 17]}}, "fermi_level_above_the_conduction_band_bottom_eV": {"300 K": [-0.17, -0.11, -0.04, 0.03], "600 K": [-0.37, -0.25, -0.13, 0.0], "900 K": [-0.6, -0.42, -0.24, -0.04]}, "conductivity_mass_in_electron_masses": {"300 K": [1.4, 1.4, 1.5, 1.5], "600 K": [1.6, 1.6, 1.6, 1.6], "900 K": [1.8, 1.8, 1.8, 1.8]}, "seebeck_mass_in_electron_masses": {"300 K": [6.4, 6.4, 6.3, 5.6], "600 K": [5.0, 5.0, 5.0, 4.6], "900 K": [4.3, 4.3, 4.2, 4.0]}, "highest_power_factor_over_relaxation_time_1e10_W_per_m_K2_s": {"300 K": 38, "600 K": 66, "900 K": 81}, "doping_at_that_power_factor_per_cm3": {"300 K": 7e+20, "600 K": 1e+21, "900 K": 1e+21}, "seebeck_coefficient_at_that_power_factor_microvolt_per_K": {"300 K": -172, "600 K": -196, "900 K": -227}, "gap_of_these_bands_eV": 3.87}, "ground_state": {"method": "r²SCAN", "program": "dft", "energy_above_hull_meV_per_atom": 20, "magnetic_order": "none"}, "notes_on_the_results": {"notes": ["The bands are r²SCAN's, corrected by a fit to HSE06's own levels at 50 k-points. Near the edges the fit misses a point that is left out of it by about 1 meV, on average.", "The bands have a gap of 3.87 eV, against a gap of 2.23 eV in r²SCAN with spin–orbit coupling.", "Within 0.3 eV of their bottom, the conduction bands have minima at Γ (one valley) and at Γ (one valley, 0.02 eV higher).", "The highest power factor is sought among the dopings of 10¹⁷ to 10²¹ per cm³ that give the coefficient the carriers' own sign, and leave the Fermi level within 0.5 eV of the gap. At 600 and 900 K it is still rising at one of those limits."]}, "run_times": {"this_property": ["r²SCAN+SOC single point with band energies, 4 runs (8 atoms, 98 k-points): from 4 s (bands at 60 k-points) to 10 s (bands at 129 k-points) on 16 vCPUs, summing to 29 s.", "r²SCAN+SOC single point with band energies, 2 runs (8 atoms, 98 k-points): 11 s (bands at 8 k-points) and 13 s (bands at 14 k-points) on 4 vCPUs (AMD EPYC).", "Gaussian-process model of a hybrid's correction to the bands, 3 runs: 2 s each on 4 vCPUs, summing to 6 s.", "HSE06+SOC single point with band energies, 2 runs (8 atoms, 4×4×4 k-mesh, light settings): 38 s (bands at 20 k-points) and 45 s (bands at 16 k-points) on 16 vCPUs (AMD EPYC).", "BoltzTraP2, band interpolation and Boltzmann transport (8 atoms, 5 bands, 312 irreducible k-points): 5 s on 4 vCPUs (AMD EPYC).", "BoltzTraP2, band interpolation and search for valleys (8 atoms, 5 bands, 312 irreducible k-points): 3 s on 4 vCPUs (AMD EPYC).", "Together these used 32 vCPU-minutes."]}}